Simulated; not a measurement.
{"formula": "FeZn2Al", "space_group": "I4/mmm", "property": "Bader charges", "method": {"name": "r²SCAN, with Bader's analysis of the density", "program": "our DFT code", "known_error": "In our tests on over 100 crystals, our DFT code's and VASP's mean charges of an element differed by 0.01 e in the median, and by about 0.3 e at most, in perchlorates, where our DFT code's match a calculation with all the electrons."}, "notes": ["A Bader charge is not an oxidation state: in a salt it's usually smaller, and in an alloy it also counts how the atoms share the space.", "Our own script averages the atoms' charges, and gives any maximum of the density on a bond between two like atoms of a non-metal or metalloid to those atoms.", "Electrons between the atoms, as in an electride, count as an atom's unless the density has a maximum there.", "The remaining notes are on the crystal's structure and ground state.", "r²SCAN puts the magnetic metals Cr, Fe and Co too low in energy beside many of their compounds, so one that has been made can seem unstable, most of all where that element is among its competing phases.", "r²SCAN can give a metal moments that are too large, or that the real one lacks, and can choose the wrong order."], "values": {"mean_charges_e": {"Fe": -0.63, "Zn": -0.33, "Al": 1.29}, "mean_basin_volumes_Å3": {"Fe": 15.4, "Zn": 14.1, "Al": 8.8}}, "structure": {"cell": {"a": 3.64, "c": 7.907}, "sites": [["Fe", "2a", 0, 0, 0], ["Zn", "4d", 0, 0.5, 0.25], ["Al", "2b", 0, 0, 0.5]], "relaxed_in": "r²SCAN", "starting_structure": "a calculated one from the Alexandria database"}, "ground_state": {"method": "r²SCAN", "program": "our DFT code", "energy_above_hull_meV_per_atom": 40, "magnetic_order": "antiferromagnetic"}, "run_times": {"this_property": ["Our DFT code, r²SCAN single point with Bader charges (8 atoms, 800 k-points, spin-polarised): 42 s on 4 vCPUs (AMD EPYC)."]}}